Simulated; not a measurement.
{"formula": "Cs2KBr3", "space_group": "P-3m1", "property": "orbital make-up of the electronic states", "method": {"name": "r²SCAN+rVV10, with Löwdin's projections of the states", "program": "our DFT code", "known_error": "In our tests on 61 crystals, our DFT code and VASP agreed within 0.05 eV on a centre and 1 point on a share nine times in ten, but another choice of orbitals often changes a share by 10 to 60% of itself, and typically moves a centre by 0.1 eV, or by 0.3 for an early metal's d and 0.7 for a metal's p."}, "notes": ["Our DFT code projects the states on free atoms' orbitals, made orthogonal by Löwdin's method, and our own script averages over energy, so counts and shares are approximate.", "A shell's centre is the mean energy of the middle 80% of its filled states, over all its element's atoms, and its marks are the means around their 10% and 90% points. Its count includes its share of the bonds, so a formally empty shell has one too.", "Energies are from the valence-band top, and states are counted down to −17 eV. A shell may have gaps between its marks, so its centre is a mean and needn't be a level. Weight in a distant band can pull a mark far out, and the centre too.", "The shares of the highest filled and the lowest empty state are means over any states that are degenerate with them. Those within 0.3 eV can differ, since a flatter band nearby can outweigh that state.", "The empty d shell of Cs isn't projected on, so the other atoms' shares take in part of that weight.", "These states are calculated without spin–orbit coupling, which would split Br 4p and Cs 5p.", "The remaining notes are on the crystal's structure and ground state.", "The gap of a halide in r²SCAN+rVV10 is typically 25 to 35% too narrow, by our tests."], "caution": "Some of these results are doubtful; see the notes after them.", "structure": {"cell": {"a": 4.906, "c": 12.289}, "sites": [["Cs", "2d", "1/3", "2/3", 0.3213], ["K", "1a", 0, 0, 0], ["Br", "1b", 0, 0, 0.5], ["Br", "2d", "1/3", "2/3", 0.8578]], "relaxed_in": "r²SCAN+rVV10", "starting_structure": "a calculated one from the Open Quantum Materials Database"}, "values": {"filled_shells": {"Cs 5p": {"electrons_per_atom": 6.0, "centre_eV": -6.32, "lower_mark_eV": -6.5, "upper_mark_eV": -6.2}, "K 3p": {"electrons_per_atom": 6.0, "centre_eV": -11.47, "lower_mark_eV": -11.6, "upper_mark_eV": -11.4}, "Br 4p": {"electrons_per_atom": 5.8, "centre_eV": -0.37, "lower_mark_eV": -0.7, "upper_mark_eV": -0.1}}, "shares_within_0.3_eV_of_the_valence_band_top_percent": {"Br 4p": 97, "the rest": 3}, "shares_within_0.3_eV_of_the_conduction_band_bottom_percent": {"Br 4p": 2, "the rest": 98}, "shares_of_the_highest_filled_state_percent": {"Br 4p": 98, "the rest": 2}, "shares_of_the_lowest_empty_state_percent": {"the rest": 100}}, "ground_state": {"method": "r²SCAN+rVV10", "program": "our DFT code", "energy_above_hull_meV_per_atom": 37, "magnetic_order": "none"}, "notes_on_the_results": {"notes": ["The highest energy at which Cs 5p holds most of the states is −6.20 eV, and the next band begins 5.25 eV above that. The highest energy at which K 3p holds most of the states is −11.35 eV, and the next band begins 4.75 eV above that.", "The rest of the states lies in shells that aren't named, such as most elements' outer s, or in no orbital, as between the atoms. At the conduction-band bottom it is so large that the named shells are a poor description. Most metals' empty p shells aren't projected on, so their neighbours' counts and shares take in part of that weight."]}, "run_times": {"this_property": ["Our DFT code, r²SCAN+rVV10 single point with density of states (6 atoms, 108 k-points, 845-point k-mesh for the density of states): 13 s on 16 vCPUs (Intel Xeon)."]}}